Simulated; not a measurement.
{"formula": "CdSnF6", "space_group": "R-3", "property": "point defect", "of": {"defect": "Al on Sn's site"}, "method": {"name": "r²SCAN supercell at one k-point, searched from several starting structures in PBEsol, relaxed in VASP, given its energies by single points in our DFT code, corrected for its size, and set against HSE06's band edges", "program": "VASP 6.6.1 for the supercells' structures, with our DFT code for their energies, our DFT code for the band edges and the permittivity, and pydefect 0.10.1 for the correction", "known_error": "Twenty-four acceptors' levels were 0.26 eV from measured ones on average, and mostly too deep, and localised holes were up to 0.8 eV too deep; formation energies were 0.5 eV off for Schottky and Frenkel pairs, nearly all in halides, and a like calculation of neutral oxygen vacancies was 0.8 eV off. All those tests but the oxygen vacancies' had VASP's energies for the supercells, and not our DFT code's. The cells weren't relaxed again in our DFT code, which would usually change the energies only slightly. A capture's relaxation and emission peak are more sensitive to that."}, "notes": ["Charges from +1 to −1 were calculated, in a supercell of 48 atoms whose images lie 9.5 Å apart. There, at one mean-value k-point, away from Γ, VASP relaxed twelve defect structures with PBEsol, and then, with r²SCAN, the best at each charge that the defect held. A relaxation stops, often at its first step in the second functional, once it is predicted to gain under 4 meV more in the first or 8 meV in the second, and that gain is counted. One that runs out of steps may have up to 50 meV left. The size correction (after Kumagai and Oba) uses a static permittivity of 5.4 to 6.0 by axis.", "The remaining notes are on the crystal's structure and ground state.", "The gap of a halide in r²SCAN is typically 25 to 35% too narrow, by our tests."], "caution": "Some of these results are doubtful; see the notes after them.", "values": {"host_band_gap_eV": 6.25, "stable_charges": [0, -1], "further_charges_may_be_stable": true, "transition_levels": [{"charges": "0/-1", "above_valence_band_eV": 3.07, "below_conduction_band_eV": 3.19, "kind": "hole localised at the defect"}], "formation_energy_with_fermi_level_at_valence_band_top_eV": {"+1": null, "0": 1.07, "-1": 4.13}, "formation_energy_with_fermi_level_in_mid_gap_eV": 1.01, "growth_for_these_energies": {"favours_the_defect": "most", "chemical_potentials_from_elements_at_0_K_eV": {"Al": -12.21, "Sn": -9.33}, "in_equilibrium_with": ["F₂ gas at 1000 K and 1 bar", "solid CdF₂ from the Materials Project", "solid AlF₃ from the Materials Project"]}, "unpaired_electrons": {"0": 1, "-1": 0}, "capture_of_a_carrier": {"charge_before": 0, "captures": "electron", "zero_phonon_line_eV": 3.19, "relaxation_energy_eV": 2.3, "mean_phonon_energy_meV": 52, "huang_rhys_factor": 44.3, "classical_barrier_to_nonradiative_capture_eV": 0.09, "emission_peak_if_radiative_eV": null, "emission_width_at_300_K_eV": null}}, "structure": {"cell": {"a": 5.287, "c": 14.849}, "sites": [["Cd", "3a", 0, 0, 0], ["Sn", "3b", 0, 0, 0.5], ["F", "18f", 0.0158, 0.3109, 0.5775]], "relaxed_in": "r²SCAN", "starting_structure": "a calculated one from the Materials Project"}, "ground_state": {"method": "r²SCAN", "program": "our DFT code", "energy_above_hull_meV_per_atom": 0, "magnetic_order": "none"}, "notes_on_the_results": {"notes": ["Aligned by the mean electrostatic potential, HSE06's valence-band top lies 1.00 eV below r²SCAN's, and its conduction-band bottom 0.38 eV above r²SCAN's, whose gap is 4.87 eV with the supercell's settings. These values leave out spin–orbit coupling, which hardly changes the ground state's gap. Unless it is said below, a deep level stays put while those edges move, so its depth changes by that edge's shift.", "The formation energies and levels are from single points in our DFT code with r²SCAN, at the same k-point, on the structures that VASP relaxed: the perfect cell's and the defect's at charges of +1, 0 and −1, and also as the trapped hole distorts it. The elements' energies are our DFT code's too, as the chemical potentials are. The structures, the spins, the orbitals that decide which states count and the relaxation that follows a capture are VASP's. So are r²SCAN's own gap and band edges above, and the energy by which the perfect crystal traps a carrier, which therefore compares only roughly with the energies here.", "At the level (0/−1) the hole is localised on a pair of F that were 2.57 Å apart. Its energy is taken from the orbital that it empties, in the distorted cell with that orbital filled, since r²SCAN would spread it out, and moves with the valence-band top from r²SCAN to HSE06. It isn't known whether the defect can turn positive, since no starting structure put a second hole into the first one's distortion.", "At a charge of −1, it has 6 F at 1.82 Å, where Sn had 6 F at 1.97 Å. At a charge of 0 the defect has the localised hole. It is shared by two F, which close from 2.57 to 2.04 Å and hold 50% and 47% of its orbital.", "At a charge of +1 it or the atoms near it can rearrange, but the best such structure that was found didn't come out stable: it has 4 F at 1.68 to 1.70 Å, where Sn had 6 F at 1.97 Å (of which 2 F are now 2.85 to 3.16 Å away), and lies 0.9 Å off the site, and one F atom has moved 1.2 Å off its site, and two F have formed a bond of 1.41 Å.", "At a charge of 0 the defect can capture an electron from the conduction-band bottom, which frees 3.19 eV. The atoms then move, by 5.7 amu^½ Å in mass-weighted distance, and give 2.30 eV to phonons, so the emission peaks at 0.89 eV. Of that relaxation, 0.62 eV is the correction for the cell's size, mostly for the ions' polarisation beyond it. The motion and its forces are only those within the cell. By the forces that set off that motion, the phonons' mean energy is 52 meV, and so the Huang–Rhys factor is 44. That makes the band 0.81 eV wide at half its height in the cold, and 0.93 eV at 300 K. The two states' parabolas cross 0.09 eV up, which is the classical barrier to capture without light. Any error in HSE06's gap passes into these energies. Stiff modes rule the phonons' mean energy, so the Huang–Rhys factor is a lower bound. By these energies so much of what the capture frees goes to phonons that it would hardly give light, so its peak and width are only for information. In our tests in GaN, this method's emission peaks were 0.15 to 0.9 eV too low.", "By this method a hole also traps itself in the perfect crystal, by 1.47 eV, so no more than the rest of its depth binds it to the defect.", "F₂ is taken as no richer than at 1000 K and 1 bar, and all else is at 0 K. With the Fermi level less than 2.12 eV below the conduction-band bottom its energy is below zero, so it would form until it had pushed the Fermi level back.", "Only the nearest neighbours are listed, so longer bonds may be left out. HSE06 often makes so wide a gap too narrow, by a few tenths of an eV or, in the widest, by over 2 eV, so levels may lie further from one edge or both than is given, and one just inside the true gap may be missed. The edges' error also passes into the formation energies of charged states, and of those with a shallow or localised carrier.", "With two or more holes, this defect may have a lower structure than the search found, since the atoms around it can then bond or move in more ways than were tried. So the values that this is likeliest to change aren't given, and the others are for the structures that were found."]}, "run_times": {"this_property": ["Our DFT code, r²SCAN single point (8 atoms, 98 k-points): 4 s on 4 vCPUs (AMD EPYC 9R45).", "Our DFT code, HSE06 single point with band energies (8 atoms, 50 k-points, bands at 1 k-point): 19 s on 16 vCPUs (AMD EPYC).", "Our DFT code, r²SCAN single point with band energies (8 atoms, 196 k-points, bands at 4 k-points): 7 s on 4 vCPUs (Intel Xeon).", "Our DFT code, r²SCAN DFPT Γ-point phonons, permittivity and Born charges with their ground state (8 atoms, 98 k-points, further k-points of its own for the field's response): 18 s on 16 vCPUs (AMD EPYC).", "pydefect, finite-size charge corrections, 19 runs: 2 to 4 s each on 4 vCPUs (AMD EPYC), summing to 51 s.", "Our DFT code, r²SCAN single point, 5 runs (48 atoms, 1 k-point): from 19 s to 45 s (spin-polarised) on 4 vCPUs (Intel Xeon), summing to 2.3 min.", "Our DFT code, r²SCAN single point with band energies (8 atoms, 196 k-points, bands at 16 k-points): 10 s on 4 vCPUs (Intel Xeon).", "Its runs, timed or not, include those on the perfect crystal, and any on an element, but not those behind its hull of competing phases."]}}